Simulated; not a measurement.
{"formula": "Sn2O(CN2)", "space_group": "Pccn", "property": "Bader charges", "method": {"name": "r²SCAN, with Bader's analysis of the density", "program": "our DFT code", "known_error": "In our tests on over 100 crystals, our DFT code's and VASP's mean charges of an element differed by 0.01 e in the median, and by about 0.3 e at most, in perchlorates, where our DFT code's match a calculation with all the electrons."}, "notes": ["A Bader charge is not an oxidation state: in a salt it's usually smaller, and in an alloy it also counts how the atoms share the space.", "Our own script averages the atoms' charges, and gives any maximum of the density on a bond between two like atoms of a non-metal or metalloid to those atoms.", "The values leave out spin–orbit coupling.", "The remaining notes are on the crystal's structure and ground state.", "The gap in r²SCAN is typically 20 to 30% too narrow, by our tests."], "structure": {"cell": {"a": 5.458, "b": 13.504, "c": 5.562}, "sites": [["Sn", "8e", 0.0475, 0.1505, 0.4652], ["C", "4a", 0, 0, 0], ["O", "4c", 0.25, 0.25, 0.2506], ["N", "8e", 0.123, 0.0665, 0.0877]], "relaxed_in": "r²SCAN", "starting_structure": "a calculated one from the Materials Cloud three-dimensional crystals database, as copied in the data set Massive Atomic Diversity"}, "values": {"mean_charges_e": {"Sn": 1.36, "C": 1.8, "O": -1.34, "N": -1.6}, "mean_basin_volumes_Å3": {"Sn": 25.3, "C": 6.2, "O": 13.3, "N": 16.2}}, "ground_state": {"method": "r²SCAN", "program": "our DFT code", "energy_above_hull_meV_per_atom": 78, "magnetic_order": "none"}, "run_times": {"this_property": ["Our DFT code, r²SCAN single point with Bader charges (24 atoms, 100 k-points): 13 s on 16 vCPUs (AMD EPYC)."]}}